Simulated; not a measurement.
{"formula": "Na3AsS3", "space_group": "P2_13", "property": "point defect", "of": {"defect": "interstitial As"}, "method": {"name": "HSE06 supercell at one k-point, with the atoms held where r²SCAN left them after a search in PBEsol, and corrected for its size", "program": "VASP 6.6.1, with our DFT code for the band gap and the permittivities, and pydefect 0.10.1 for the correction"}, "notes": ["Each charge's spin was chosen at a k-point that splits degenerate levels, and in PBEsol unless another came close there, so a higher one may be the true one. Only its likeliest places were calculated, so a lower one may have been missed. Only the nearest neighbours are listed, so longer bonds may be left out.", "The remaining notes are on the crystal's structure and ground state.", "The gap in r²SCAN is typically 20 to 30% too narrow, by our tests."], "caution": "Some of these results are doubtful; see the notes after them.", "structure": {"cell": {"a": 8.533}, "sites": [["Na", "4a", 0.0814, 0.0814, 0.0814], ["Na", "4a", 0.3115, 0.3115, 0.3115], ["Na", "4a", 0.8183, 0.8183, 0.8183], ["As", "4a", 0.5278, 0.5278, 0.5278], ["S", "12b", 0.0016, 0.2245, 0.3948]], "relaxed_in": "r²SCAN", "starting_structure": "a measured one from the Crystallography Open Database"}, "values": {"host_band_gap_eV": 3.43, "stable_charges": [1, 0, -1], "transition_levels": [{"charges": "+1/0", "above_valence_band_eV": 1.67, "below_conduction_band_eV": 1.77}, {"charges": "0/-1", "above_valence_band_eV": 2.35, "below_conduction_band_eV": 1.09}]}, "ground_state": {"method": "r²SCAN", "program": "our DFT code", "energy_above_hull_meV_per_atom": 0, "magnetic_order": "none"}, "notes_on_the_results": {"notes": ["Charges from +3 to −1 were calculated, in a supercell of 56 atoms whose images lie 12.1 Å apart. There, at one mean-value k-point, away from Γ, VASP relaxed 19 defect structures with PBEsol, and then, with r²SCAN, the best at each charge that the defect held. A relaxation stops, often at its first step in the second functional, once it is predicted to gain under 4 meV more in the first or 8 meV in the second, and that gain is counted. One that runs out of steps may have up to 50 meV left. The size correction (after Kumagai and Oba) uses a static permittivity of 9.9.", "VASP then ran HSE06 on five of the defect's structures and on the perfect cell, with the atoms held. Those are the states that were stable in r²SCAN or might become so, and the hybrid hasn't tested any other charge. The valence-band top is the perfect cell's highest level, moved by r²SCAN's step from its k-point to the true top, and the gap of 3.4 eV is HSE06's by our DFT code.", "As the Fermi level rises through the gap, the defect's charge goes from +1 to 0, then −1. (+1/0) lies 1.67 eV above the valence-band top and 1.77 eV below the conduction-band bottom. (0/−1) lies 2.35 eV above the valence-band top and 1.09 eV below the conduction-band bottom.", "Counting from the valence-band top, the study from r²SCAN's energies, in the same gap, has (+1/0) at 1.60 eV; (0/−1) at 2.36 eV.", "At a charge of +1, it has 2 S at 2.17 to 2.41 Å and 1 As at 2.44 Å, and one As atom has moved 1.4 Å away from it. At a charge of 0, with one unpaired electron and 61% of the atoms' spin on one As, it has 1 S at 2.15 Å and 1 As at 2.43 Å, and one As atom has moved 1.0 Å away from it. At a charge of −1, it has 1 S at 2.20 Å and 1 As at 2.41 Å, and one S atom has moved 1.3 Å away from it.", "Not every starting structure settled in the search for a distortion that traps an electron at a charge of +3, so a lower state at a charge of +2 may have been missed.", "HSE06 often makes so wide a gap too narrow, by a few tenths of an eV or, in the widest, by over 2 eV, so levels may lie further from one edge or both than is given, and one just inside the true gap may be missed.", "The remaining notes are on the crystal's structure and ground state.", "Learned potentials relaxed some other structures of this formula and put them higher, and DFT didn't calculate them, so one may still be lower."], "on_the_method": {"known_error": "This sort of defect wasn't checked systematically, but donors' levels deeper than 0.1 eV were 0.3 eV from measured ones on average, and anion vacancies' 0.5 eV."}}, "run_times": {"this_property": ["Our DFT code, r²SCAN single point (28 atoms, 3×3×3 k-mesh): 9 s on 4 vCPUs (Intel Xeon 6975P-C).", "Our DFT code, HSE06 single point with band energies (28 atoms, 3×3×3 k-mesh, bands at 2 k-points): 3.1 min on 16 vCPUs (Intel Xeon).", "Our DFT code, r²SCAN single point with band energies (28 atoms, 32 k-points, bands at 4 k-points): 14 s on 4 vCPUs (AMD EPYC).", "Our DFT code, r²SCAN DFPT Γ-point phonons, permittivity and Born charges with their ground state (28 atoms, 32 k-points, further k-points of its own for the field's response): 88 s on 16 vCPUs (AMD EPYC).", "pydefect, finite-size charge corrections, 31 runs: 2 to 4 s each on 4 vCPUs, summing to 99 s.", "Its runs, timed or not, include those on the perfect crystal, and the semilocal search for the defect's structures."]}}